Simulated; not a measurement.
{"formula": "CuAg2Zn6", "space_group": "C2/c", "property": "electric field gradients and quadrupole couplings", "method": {"name": "r²SCAN", "program": "dft", "known_error": "In our tests on 74 crystals, 83 quadrupole couplings of various elements lay typically 10% from the measured ones, and within 25% four times in five, though small ones can be far off."}, "notes": ["The gradients are for atoms at rest. Vzz is the tensor's principal value of largest size. A coupling is the size of eQVzz/h, for the isotope's tabulated quadrupole moment Q (Stone, IAEA, INDC(NDS)-0833, 2021). A site's number counts its element's sites in the structure's order."], "caution": "Some of these results are doubtful; see the notes after them.", "structure": {"cell": {"a": 11.137, "b": 10.411, "c": 4.699, "beta": 99.88}, "sites": [["Cu", "4e", 0, 0.0424, 0.25], ["Ag", "8f", 0.1093, 0.4248, 0.9896], ["Zn", "8f", 0.0886, 0.2854, 0.4995], ["Zn", "8f", 0.1527, 0.1763, 0.0427], ["Zn", "8f", 0.1959, 0.0685, 0.5801]], "relaxed_in": "r²SCAN", "starting_structure": "a calculated one from the Alexandria database"}, "values": {"sites": {"Cu": {"Vzz_1e21_V_per_m2": -2.34, "asymmetry": 0.75, "Vzz_axis": "along c", "isotope": "63Cu", "quadrupole_coupling_size_MHz": 12.5, "highest_NQR_line_MHz": 6.79}, "Ag": {"Vzz_1e21_V_per_m2": 2.4, "asymmetry": 0.53}, "Zn1": {"Vzz_1e21_V_per_m2": 3.66, "asymmetry": 0.73, "isotope": "67Zn", "quadrupole_coupling_size_MHz": 10.8, "highest_NQR_line_MHz": 2.99}, "Zn2": {"Vzz_1e21_V_per_m2": 4.9, "asymmetry": 0.31, "isotope": "67Zn", "quadrupole_coupling_size_MHz": 14.4, "highest_NQR_line_MHz": 4.26}, "Zn3": {"Vzz_1e21_V_per_m2": -2.84, "asymmetry": 0.78, "isotope": "67Zn", "quadrupole_coupling_size_MHz": 8.37, "highest_NQR_line_MHz": 2.29}}}, "ground_state": {"method": "r²SCAN", "program": "dft", "energy_above_hull_meV_per_atom": 68, "magnetic_order": "none"}, "notes_on_the_results": {"notes": ["At Cu, a coarser mesh of k-points changes the gradient by 6%.", "By Löwdin's projections, Cu's d orbitals hold 9.83 electrons, and dxy + dx²−y² − (dxz + dyz)/2 − dz² is 0.00, with z along the axis of Vzz. These counts move charge from anions to cations, so they compare only between sites with like neighbours, and to about 0.03 electron. A positive imbalance makes Vzz more positive, but uneven p orbitals, which aren't counted, often outweigh it.", "At Ag, Zn1, Zn2 and Zn3, a coarser mesh of k-points may change the gradient by up to a quarter, or by 0.04 × 10²¹ V/m² where it is small."]}, "run_times": {"this_property": ["r²SCAN single point with electric field gradients, 2 runs (18 atoms): 50 s (384 k-points) and 80 s (720 k-points) on 16 vCPUs (Intel Xeon).", "r²SCAN single point (18 atoms, 384 k-points): 99 s on 16 vCPUs (Intel Xeon).", "Together these used 61 vCPU-minutes."]}}